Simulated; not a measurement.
{"formula": "SrPt2GaGe", "space_group": "P4/nmm", "property": "optical response and colour of a metal", "method": {"name": "r²SCAN", "program": "dft", "known_error": "In our tests on 21 metals, its reflectance near 633 nm missed the measured one by 4 percentage points in the median, but by 19 to 28 in copper, TiN and AuAl₂, and in an earlier test by 38 in VN."}, "notes": ["The spectrum is that of independent particles, without local fields or spin–orbit coupling. The free electrons' damping isn't calculated, but taken as 0.1 eV. The transitions between bands are smeared by 0.1 eV, and their lifetimes, which would smooth peaks and dips, are left out.", "A reflectance is a flat surface's at normal incidence, and the colour is that of its mirror reflection in daylight. They and ε are means over polarisations. The film is free-standing and has that mean ε, and the sunlight is AM1.5G. The sphere is far smaller than the wavelength, and a value for a range is a mean over photon energy. The dip is the lowest clear local minimum from 390 to 750 nm, and its place is only rough.", "The lowest plasmon is taken as the first energy at which ε₁ rises through zero with an ε₂ under 2, or under 5 if that zero is sharp. The strongest peak of energy loss can lie far higher. Over 8 eV ε₁ often grazes zero, so the plasmon can be many eV wide, and another zero could have counted. Its energy hasn't been tested against measurement."], "structure": {"origin_choice": 2, "cell": {"a": 4.369, "c": 10.325}, "sites": [["Sr", "2c", 0.25, 0.25, 0.2492], ["Pt", "2a", 0.75, 0.25, 0], ["Pt", "2c", 0.25, 0.25, 0.6306], ["Ga", "2b", 0.75, 0.25, 0.5], ["Ge", "2c", 0.25, 0.25, 0.875]], "relaxed_in": "r²SCAN", "starting_structure": "a calculated one from the Open Quantum Materials Database"}, "values": {"unscreened_plasma_energy_of_free_electrons_eV": 4.9, "least_unscreened_plasma_energy_over_polarisations_eV": 3.87, "polarisation_of_plasmon_and_onset": "across c", "lowest_plasmon_eV": 14.12, "interband_onset_eV": null, "reflectance_percent": {"450 nm": 49, "550 nm": 57, "633 nm": 65, "650 nm": 66}, "permittivity_at_633_nm": {"ε1": -9.3, "ε2": 10}, "dip_in_reflectance": {"wavelength_nm": 400, "reflectance_percent": 35}, "interband_ε2": {"0.5 eV": 76, "0.75 eV": 49, "1 eV": 33, "1.25 eV": 20, "1.5 eV": 15, "2 eV": 9.4, "3 eV": 6.6, "5 eV": 5.1}, "plasmonic_quality_−ε1/ε2_at_633_nm": 0.9, "colour_CIELAB": {"L*": 80, "a*": 1, "b*": 9, "C*": 9}, "sunlight_absorbed_by_an_opaque_piece_percent": 35, "daylight_through_a_10_nm_film_percent": 41, "width_of_hyperbolic_range_eV": 0.0, "absorption_of_a_small_sphere_in_water_um2_per_um3": {"400 to 700 nm": 29, "700 to 1350 nm": 5.7}, "mean_interband_ε2_from_800_to_2500_nm": 35}, "ground_state": {"method": "r²SCAN", "program": "dft", "energy_above_hull_meV_per_atom": 0, "magnetic_order": "none"}, "notes_on_the_results": {"notes": ["The free electrons' plasma energy is 4.90 eV (5.3 across c and 3.9 along c). The plasmon is given for light polarised across c, where the crystal conducts best. That polarisation's ε₁ first rises through zero at 4.52 eV, but with an ε₂ of 5.0 that is too damped to count as a plasmon. With such a loss a zero counts only if its width is under a fifth of its energy, and this one's width is 3.20 eV. The lowest zero that is sharp, or has little loss, is the plasmon at 14.12 eV. By axis, the lowest plasmons are: none under 8 eV (a zero at 4.52 eV is too damped) across c and 3.00 eV along c.", "For light polarised across c, the ε₂ of the transitions between bands is already over 1 at 0.3 eV, the lowest energy that is looked at, so no onset is given. A clear window, in which it stays under 1 just above the plasmon, is looked for only where the plasmon lies under 5 eV.", "At 633 nm, by axis, ε is −6.0 + 11i across c and −16 + 9.6i along c. Depending on the polarisation, it reflects 58% across c and 79% along c, a contrast of 21 points.", "Between 0.5 and 5 eV, a small sphere of it in water absorbs with its most prominent peak at 2.83 eV, where its cross-section for each volume is 50 μm² per μm³ and ε is −2.6 + 3.0i for the polarisation that absorbs most. The sphere's plasmon needs ε₁ near −3.5 and a small ε₂.", "From 3.00 eV to 4.52 eV, ε₁ is negative for one polarisation and positive for another, and that is the widest of several such stretches. But to count as hyperbolic it has to be larger in size than ε₂ in both, and no such range is 0.05 eV wide. Within that stretch it comes nearest at 3.92 eV, where ε is −1.2 + 6.5i across c and 0.98 + 5.1i along c."]}, "run_times": {"this_property": ["r²SCAN single point with independent-particle optics (10 atoms, 294 k-points, 147-point k-mesh for the optics, 165 bands, k·p interpolation between the k-points): 98 s on 4 vCPUs (AMD EPYC)."]}}